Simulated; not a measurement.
{"material": "amorphous SiO₂/largely crystalline HfO₂ with an oxide layer of Ce", "family": "dipole layers between amorphous silica and largely crystalline hafnia", "design": {"dopant": "Ce", "codopant": null, "share": 50}, "added_cations_1e14_per_cm2": {"Ce": 7.26}, "method": "Learned potentials made this structure. NEP89 quenched the two films, and PET-MAD relaxed them, and then, with every mass set to 25 u, melted the middle of the stack at 5000 K, held it at 3200 K for 4.5 ps, cooled it to 1400 K in 9 ps and then to 100 K, and relaxed it. r²SCAN at 500 eV (PAW, Γ point, dipole correction) then relaxed it for up to 12 steps, towards 0.12 eV/Å. Atoms tagged 0 stayed where the potentials put them, and those tagged 2 moved as one body. The undoped stacks' and crystalline oxides' values were calculated beforehand in the DFT code, with the same PAW files. A threshold shift is the vacuum step of a blank, which is the same stack with a layer of HfO₂, less this stack's.", "check_against_measurements": "This method missed its check: for six elements, differences between mean shifts were 0.32 V off, where 0.25 was allowed and predicting no change gives 0.44. That supports a large change's direction, and not its size. The other quantities are unchecked. No measured shift was compared for Ce.", "limits": "There is no silicon channel, gate metal or fixed charge, and the layer was put at the interface by hand. The potentials have no explicit long-range electrostatics. PET-MAD's energies favour large dipoles more than r²SCAN's do, so it probably exaggerates differences between layers. The slab's free faces can set its gap. The melt's height is fixed by an assumed volume for each oxide, which the added thickness mostly repeats.", "note": "This is one small glass. Its step scatters from glass to glass by 0.6 to 1.2 V, depending on the layer, so only the mean of many is a prediction. A state's shares are as the DFT code divides it among the atoms, and another division would give other shares.", "zero_of_the_shifts": "The blank only adds HfO₂ to HfO₂, which should shift nothing, yet its vacuum step lies 0.26 ± 0.05 V from that of the stack with no layer, for an unknown cause. So the zero of these shifts is unsure by about that much, and those from the blank were mostly more negative than the measured ones.", "threshold_shift_of_all_cells_V": {"mean": -0.481, "standard_error": 0.057, "cells": 124, "mean_from_the_stack_with_no_layer": -0.22}, "r2SCAN": {"vacuum_step_hafnia_less_silica_eV": -1.109, "slab_gap_eV": 1.591, "highest_filled_state_shares": {"Si": 0.0, "O": 0.93, "Hf": 0.03, "Ce": 0.03}, "lowest_empty_state_shares": {"Si": 0.0, "O": 0.03, "Hf": 0.0, "Ce": 0.97}, "threshold_shift_V": -0.732, "largest_force_left_eV_per_angstrom": 0.575, "dopants": {"Ce": {"effective_coordination_number": 5.54, "oxygen_bond_angstrom": 2.271, "share_of_its_oxygens_on_Si": 0.42, "share_of_its_oxygens_on_Hf": 0.48}}, "Si_O_Si_bridges": 41, "oxygens_on_one_Si": 14, "O_O_bonds": 0}, "structure_from_the_learned_potentials": {"cell_angstrom": [10.5, 10.5, 30.0], "elements": "Si O O O O Si Si O O O Si O Si O O Si Si O Si Si O O O O O O O Si O O Si O O O O O O O Si O Si Si O O Si O Si O O O O Si O O O O Si O O O Si O O Si O O Si O O Si Si Si O O O O Hf O O Hf Hf O O O O O Hf O O O O O Hf O O O Hf O O O O O O Hf O O Hf Hf Hf O O O O O Hf O O Hf Hf Hf O O Hf O O Hf O O O O Hf Hf O O Hf O Hf O Hf Hf O Hf Hf O O O Ce Ce O Ce O O Ce O O O O O Ce O O Ce Ce Ce O O O O", "tags": "111110100100100011010101010011010011110010011010100100100001111001011011112111211211121112121122212211112122121221111112222221212122112222122222111111111111111111111111", "positions_angstrom": [[0.5, 4.252, 13.64], [8.134, 7.817, 12.834], [5.473, 8.618, 10.067], [4.732, 5.406, 14.851], [1.646, 4.351, 14.825], [1.683, 9.349, 6.135], [9.081, 7.039, 9.751], [3.358, 4.165, 8.731], [4.925, 0.256, 5.892], [8.491, 8.464, 10.308], [9.61, 0.079, 6.319], [5.833, 0.377, 8.359], [4.847, 1.902, 11.137], [0.012, 7.313, 9.011], [5.95, 8.423, 5.563], [5.747, 9.278, 8.629], [7.818, 2.283, 10.208], [4.769, 3.258, 12.02], [7.364, 8.308, 6.407], [7.579, 5.286, 11.227], [2.105, 6.207, 7.978], [3.023, 5.968, 12.771], [8.967, 1.576, 6.141], [1.036, 3.105, 12.611], [4.511, 8.769, 7.684], [6.405, 6.046, 10.374], [7.072, 8.589, 7.99], [4.584, 9.181, 6.09], [7.626, 10.219, 12.504], [1.846, 10.499, 12.385], [1.116, 0.447, 8.44], [7.126, 5.455, 12.792], [8.209, 4.13, 6.831], [3.106, 8.949, 5.412], [10.088, 9.554, 11.982], [5.383, 7.353, 12.256], [0.438, 5.702, 12.878], [7.736, 3.805, 10.724], [8.014, 2.541, 7.063], [8.266, 6.064, 8.732], [6.761, 6.999, 13.161], [0.682, 6.831, 7.606], [0.907, 7.991, 6.528], [1.55, 7.89, 11.544], [9.256, 7.8, 17.021], [1.533, 2.036, 8.425], [8.508, 9.062, 11.844], [8.243, 2.182, 8.635], [1.633, 5.417, 10.529], [2.145, 10.183, 7.447], [6.48, 2.259, 6.655], [1.112, 9.445, 11.366], [10.131, 0.107, 7.877], [10.202, 5.732, 6.95], [0.258, 3.887, 17.171], [7.892, 6.78, 6.238], [8.597, 5.654, 7.182], [3.987, 2.076, 7.465], [8.492, 9.428, 6.0], [9.013, 6.054, 11.032], [3.283, 0.366, 13.163], [3.878, 6.473, 9.942], [9.034, 1.614, 11.011], [5.31, 1.259, 7.096], [0.48, 10.253, 5.441], [3.659, 1.925, 10.013], [3.064, 2.584, 8.663], [1.208, 10.17, 9.902], [7.092, 1.142, 16.099], [2.675, 5.5, 9.298], [5.206, 7.093, 10.628], [1.662, 6.273, 11.953], [3.73, 0.917, 17.193], [1.898, 7.359, 15.003], [1.912, 9.324, 22.774], [6.308, 7.578, 14.579], [7.22, 9.247, 19.285], [7.085, 5.332, 20.913], [8.91, 9.324, 22.773], [5.515, 6.616, 20.394], [1.8, 6.748, 20.42], [3.662, 8.997, 24.587], [10.488, 7.904, 20.486], [6.332, 1.705, 10.519], [0.23, 0.132, 20.937], [1.908, 1.351, 22.573], [0.115, 4.062, 19.218], [1.19, 5.824, 18.783], [8.848, 5.16, 19.07], [5.411, 4.072, 22.773], [7.154, 0.064, 20.921], [8.912, 4.075, 22.776], [7.156, 3.997, 19.113], [5.343, 9.406, 16.283], [3.661, 1.304, 24.527], [0.16, 6.557, 24.538], [3.663, 10.436, 23.056], [0.029, 2.633, 20.699], [7.161, 6.555, 24.532], [1.912, 4.075, 22.772], [8.99, 10.325, 19.046], [9.63, 3.569, 14.217], [3.676, 0.646, 20.83], [5.545, 1.366, 20.403], [0.164, 3.746, 24.586], [5.339, 8.256, 19.219], [5.411, 7.851, 24.163], [0.16, 10.438, 23.058], [5.548, 1.856, 17.131], [7.16, 3.746, 24.588], [8.896, 2.632, 18.666], [0.16, 8.999, 24.586], [8.909, 1.352, 22.576], [5.27, 2.773, 18.999], [4.775, 5.07, 16.868], [8.44, 7.73, 18.482], [7.235, 2.59, 20.626], [8.94, 1.411, 20.393], [8.897, 6.647, 20.427], [8.91, 7.852, 24.164], [8.912, 6.603, 22.579], [3.662, 6.555, 24.535], [5.41, 2.6, 24.162], [5.409, 1.35, 22.577], [0.161, 1.305, 24.529], [1.804, 1.484, 20.409], [7.159, 8.997, 24.587], [2.316, 8.4, 19.413], [5.409, 6.598, 22.579], [8.414, 8.861, 16.141], [8.911, 2.6, 24.162], [1.91, 7.852, 24.167], [4.452, 3.116, 15.973], [2.927, 4.604, 17.235], [0.161, 5.19, 23.064], [5.412, 9.322, 22.771], [3.662, 5.189, 23.062], [7.162, 1.304, 24.534], [0.433, 9.397, 19.147], [7.162, 5.187, 23.061], [1.91, 6.603, 22.582], [1.911, 2.6, 24.159], [7.162, 10.438, 23.06], [3.661, 3.746, 24.587], [3.651, 5.898, 20.838], [4.46, 0.634, 12.068], [1.311, 6.094, 16.56], [3.995, 9.232, 17.762], [3.887, 7.016, 16.807], [10.033, 1.479, 12.867], [3.045, 1.686, 14.056], [9.621, 6.392, 16.357], [3.686, 3.812, 13.761], [0.229, 8.417, 17.409], [7.279, 7.872, 20.753], [6.79, 3.666, 17.109], [1.592, 0.447, 18.71], [5.73, 5.518, 18.701], [3.919, 7.511, 14.513], [3.739, 9.566, 13.973], [1.978, 3.029, 19.158], [2.139, 2.46, 16.907], [9.084, 2.54, 16.246], [7.164, 9.855, 14.829], [5.909, 0.268, 18.683], [0.39, 1.522, 16.195], [9.029, 0.876, 14.49], [0.147, 5.377, 20.979]]}, "structure_after_r2SCAN": {"cell_angstrom": [10.5, 10.5, 30.0], "elements": "Si O O O O Si Si O O O Si O Si O O Si Si O Si Si O O O O O O O Si O O Si O O O O O O O Si O Si Si O O Si O Si O O O O Si O O O O Si O O O Si O O Si O O Si O O Si Si Si O O O O Hf O O Hf Hf O O O O O Hf O O O O O Hf O O O Hf O O O O O O Hf O O Hf Hf Hf O O O O O Hf O O Hf Hf Hf O O Hf O O Hf O O O O Hf Hf O O Hf O Hf O Hf Hf O Hf Hf O O O Ce Ce O Ce O O Ce O O O O O Ce O O Ce Ce Ce O O O O", "tags": "111110100100100011010101010011010011110010011010100100100001111001011011112111211211121112121122212211112122121221111112222221212122112222122222111111111111111111111111", "positions_angstrom": [[0.25, 4.238, 13.523], [8.016, 7.866, 12.764], [5.463, 8.635, 10.07], [4.491, 5.534, 14.714], [1.375, 4.367, 14.725], [1.683, 9.349, 6.135], [9.072, 7.066, 9.739], [3.358, 4.165, 8.731], [4.925, 0.256, 5.892], [8.568, 8.526, 10.308], [9.61, 0.079, 6.319], [5.833, 0.377, 8.359], [4.858, 1.949, 11.127], [0.012, 7.313, 9.011], [5.95, 8.423, 5.563], [5.747, 9.278, 8.629], [7.823, 2.347, 10.2], [4.688, 3.305, 11.994], [7.364, 8.308, 6.407], [7.536, 5.342, 11.253], [2.105, 6.207, 7.978], [2.876, 5.905, 12.65], [8.967, 1.576, 6.141], [0.752, 2.996, 12.612], [4.511, 8.769, 7.684], [6.37, 6.076, 10.364], [7.072, 8.589, 7.99], [4.584, 9.181, 6.09], [7.797, 10.329, 12.496], [2.182, 10.089, 12.422], [1.116, 0.447, 8.44], [7.039, 5.531, 12.809], [8.209, 4.13, 6.831], [3.106, 8.949, 5.412], [10.176, 9.567, 12.06], [5.276, 7.382, 12.229], [0.297, 5.671, 12.749], [7.711, 3.865, 10.731], [8.014, 2.541, 7.063], [8.266, 6.064, 8.732], [6.662, 7.082, 13.172], [0.682, 6.831, 7.606], [0.907, 7.991, 6.528], [1.442, 7.799, 11.392], [8.975, 8.121, 16.681], [1.533, 2.036, 8.425], [8.574, 9.089, 11.857], [8.243, 2.182, 8.635], [1.564, 5.324, 10.451], [2.145, 10.183, 7.447], [6.48, 2.259, 6.655], [1.168, 9.399, 11.36], [10.131, 0.107, 7.877], [10.202, 5.732, 6.95], [-0.211, 4.124, 16.957], [7.892, 6.78, 6.238], [8.597, 5.654, 7.182], [3.987, 2.076, 7.465], [8.492, 9.428, 6.0], [8.962, 6.106, 11.035], [3.438, 0.346, 13.179], [3.832, 6.493, 9.952], [9.04, 1.699, 11.018], [5.31, 1.259, 7.096], [0.48, 10.253, 5.441], [3.658, 1.905, 10.017], [3.064, 2.584, 8.663], [1.227, 10.206, 9.937], [6.565, 1.409, 16.151], [2.675, 5.5, 9.298], [5.17, 7.113, 10.602], [1.518, 6.216, 11.833], [3.339, 1.003, 16.894], [1.683, 7.544, 14.67], [1.417, 9.699, 22.528], [6.124, 7.712, 14.539], [6.688, 9.594, 18.762], [6.62, 5.709, 20.686], [8.415, 9.699, 22.526], [5.023, 7.005, 20.189], [1.32, 7.099, 20.152], [3.167, 9.373, 24.34], [10.026, 8.267, 20.216], [6.334, 1.773, 10.498], [-0.271, 0.47, 20.658], [1.413, 1.727, 22.326], [-0.378, 4.405, 19.005], [0.714, 6.147, 18.526], [8.374, 5.533, 18.81], [4.916, 4.448, 22.526], [6.67, 0.441, 20.648], [8.417, 4.451, 22.53], [6.681, 4.386, 18.946], [5.744, 9.412, 16.886], [3.166, 1.68, 24.28], [-0.335, 6.932, 24.291], [3.168, 10.812, 22.81], [-0.483, 2.971, 20.45], [6.666, 6.931, 24.286], [1.417, 4.451, 22.525], [8.478, 10.695, 18.721], [9.286, 3.804, 14.056], [3.161, 1.024, 20.595], [5.055, 1.764, 20.24], [-0.331, 4.121, 24.339], [4.64, 8.734, 19.239], [4.916, 8.227, 23.916], [-0.335, 10.814, 22.811], [5.026, 2.191, 17.07], [6.665, 4.122, 24.341], [8.366, 2.995, 18.436], [-0.335, 9.375, 24.339], [8.414, 1.728, 22.329], [4.741, 3.213, 18.854], [4.393, 5.343, 16.72], [8.126, 8.123, 18.096], [6.762, 2.982, 20.424], [8.409, 1.724, 20.146], [8.424, 7.038, 20.152], [8.415, 8.228, 23.917], [8.417, 6.979, 22.332], [3.168, 6.931, 24.288], [4.916, 2.976, 23.916], [4.914, 1.726, 22.33], [-0.334, 1.681, 24.282], [1.29, 1.819, 20.168], [6.664, 9.372, 24.34], [1.825, 8.739, 19.092], [4.914, 6.974, 22.332], [8.355, 9.192, 15.634], [8.416, 2.976, 23.915], [1.415, 8.228, 23.92], [3.88, 3.342, 15.879], [2.504, 4.991, 17.047], [-0.334, 5.566, 22.817], [4.917, 9.698, 22.524], [3.167, 5.565, 22.815], [6.667, 1.68, 24.287], [-0.078, 9.732, 18.852], [6.667, 5.563, 22.814], [1.415, 6.979, 22.335], [1.416, 2.976, 23.912], [6.667, 10.814, 22.813], [3.166, 4.122, 24.34], [3.154, 6.24, 20.596], [4.605, 0.662, 12.09], [0.932, 6.309, 16.299], [3.595, 9.454, 17.568], [3.671, 7.366, 16.512], [9.688, 1.418, 13.0], [2.935, 1.69, 13.885], [9.284, 6.684, 16.04], [3.463, 3.829, 13.66], [-0.052, 8.714, 17.102], [6.806, 8.217, 20.286], [6.242, 4.04, 16.917], [1.057, 0.83, 18.417], [5.295, 5.951, 18.496], [3.672, 7.549, 14.214], [4.13, 9.81, 14.212], [1.492, 3.357, 18.906], [1.597, 2.688, 16.708], [8.522, 2.911, 16.048], [6.668, 10.093, 14.848], [5.321, 0.709, 18.546], [-0.087, 1.828, 15.761], [8.176, 1.426, 14.387], [-0.326, 5.736, 20.723]]}, "run_times": ["melt and quench of 2 cells with the learned potential PET-MAD, 64 runs (168 atoms): 2,114 to 5,692 s each on 4 vCPUs (AMD EPYC, Intel Xeon).", "r²SCAN relaxation, 128 runs (168 atoms): 595 to 18,327 s each on 16 vCPUs (AMD EPYC, Intel Xeon).", "HSE06 single point, 4 runs (168 atoms): 548 to 1,435 s each on 16 vCPUs (AMD EPYC, Intel Xeon)."]}